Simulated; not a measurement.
{"formula": "K3Na3MgCl8", "space_group": "R-3m", "property": "spin–orbit splittings at the band edges", "method": {"name": "r²SCAN with spin–orbit coupling", "program": "dft", "known_error": "In our tests on 11 semiconductors with no atom heavier than tellurium, r²SCAN's split-off energies were typically 5% under the measured ones (in Carrier and Wei, arXiv:cond-mat/0403409), while its gaps are usually too narrow, and its spin splittings have had only one test against measurement (Sakano et al., arXiv:1205.3005)."}, "notes": ["The bands, and so the gap, were made self-consistent with spin–orbit coupling, with no atom moved.", "The crystal has an inversion, which with time reversal keeps every level twofold, so no band's spins are split.", "The remaining notes are on the crystal's structure and ground state.", "The gap of a halide in r²SCAN+rVV10 is typically 25 to 35% too narrow, by our tests."], "caution": "Some of these results are doubtful; see the notes after them.", "structure": {"cell": {"a": 8.043, "c": 21.244}, "sites": [["K", "9d", 0.5, 0, 0.5], ["Na", "9e", 0.5, 0, 0], ["Mg", "3a", 0, 0, 0], ["Cl", "6c", 0, 0, 0.2603], ["Cl", "18h", 0.1512, 0.8488, 0.067]], "relaxed_in": "r²SCAN+rVV10", "starting_structure": "a calculated one from the Alexandria database"}, "values": {"r²SCAN_gap_without_the_coupling_eV": 5.85, "r²SCAN_gap_with_the_coupling_eV": 5.81, "valence_top_at": "Γ", "conduction_bottom_at": "Γ", "valence_spin_splitting_meV": 0, "valence_spin_splitting_coefficient_α_eV_Å": 0, "conduction_spin_splitting_meV": 0, "conduction_spin_splitting_coefficient_α_eV_Å": 0}, "ground_state": {"method": "r²SCAN+rVV10", "program": "dft", "energy_above_hull_meV_per_atom": 35, "magnetic_order": "none"}, "notes_on_the_results": {"notes": ["Without the coupling, the valence edge at Γ has three levels within 93 meV. With it, the second pair of levels there lies 43 meV lower than the first, and the third 169 meV lower. The closest fit to one threefold level has a split-off energy of 120 meV. That doesn't count as a value, since without the coupling another level lies only 110 meV beyond them, and may be among those pairs.", "Without the coupling, the conduction edge isn't a threefold level that lies clear of the other bands, so it gets no split-off energy."]}, "run_times": {"this_property": ["r²SCAN single point, 2 runs (15 atoms): 8 s (3×3×3 k-mesh) and 12 s (100 k-points) on 4 vCPUs (Intel Xeon).", "r²SCAN single point with band energies, 2 runs (15 atoms, 3×3×3 k-mesh): 8 s (bands at 3 k-points) and 13 s (bands at 35 k-points) on 4 vCPUs (Intel Xeon).", "r²SCAN+SOC single point with band energies (15 atoms, 3×3×3 k-mesh, with a search for the band edges over many further k-points): 10 s on 16 vCPUs (Intel Xeon).", "Together these used 5.4 vCPU-minutes."]}}